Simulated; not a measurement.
{"formula": "MnIrGe2", "space_group": "C2/m", "property": "orbital make-up of the electronic states", "method": {"name": "r²SCAN, with Löwdin's projections of the states", "program": "our DFT code", "known_error": "In our tests on 61 crystals, our DFT code and VASP agreed within 0.05 eV on a centre and 1 point on a share nine times in ten, but another choice of orbitals often changes a share by 10 to 60% of itself, and typically moves a centre by 0.1 eV, or by 0.3 for an early metal's d and 0.7 for a metal's p."}, "notes": ["Our DFT code projects the states on free atoms' orbitals, made orthogonal by Löwdin's method, and our own script averages over energy, so counts and shares are approximate.", "A shell's centre is the mean energy of the middle 80% of its filled states, over all its element's atoms, and its marks are the means around their 10% and 90% points. Its count includes its share of the bonds, so a formally empty shell has one too.", "Energies are from the Fermi level, and states are counted down to −12 eV, or −17 for Ge 4s and Ge 4p. A shell may have gaps between its marks, so its centre is a mean and needn't be a level. Weight in a distant band can pull a mark far out, and the centre too.", "Densities of states are of both spins, and are converged to about 5%, except beside narrow peaks and in dips. Those at the Fermi level are averaged over about 0.1 eV, so beside a steep edge they take in its tail.", "The rest of the states lies in shells that aren't named, such as most elements' outer s, or in no orbital, as between the atoms. Most metals' empty p shells aren't projected on, so their neighbours' counts and shares take in part of that weight.", "These states are calculated without spin–orbit coupling, which would split Ir 5d.", "The remaining notes are on the crystal's structure and ground state.", "r²SCAN can give a metal moments that are too large, or that the real one lacks, and can choose the wrong order."], "values": {"filled_shells": {"Mn 3d": {"electrons_per_atom": 5.8, "centre_eV": -2.63, "lower_mark_eV": -5.1, "upper_mark_eV": -0.8}, "Ir 5d": {"electrons_per_atom": 8.0, "centre_eV": -3.43, "lower_mark_eV": -6.1, "upper_mark_eV": -1.2}, "Ge 4s": {"electrons_per_atom": 1.5, "centre_eV": -9.27, "lower_mark_eV": -11.4, "upper_mark_eV": -4.0}, "Ge 4p": {"electrons_per_atom": 2.8, "centre_eV": -4.01, "lower_mark_eV": -7.7, "upper_mark_eV": -1.0}}, "states_at_the_fermi_level_per_eV_per_atom": 0.39, "mean_states_per_eV_per_atom_in_ranges_from_the_fermi_level": {"−1.5 to 0 eV": 0.57, "−0.3 to 0 eV": 0.4, "0 to 0.3 eV": 0.37, "0 to 1.5 eV": 0.48}, "shares_at_the_fermi_level_percent": {"Mn 3d": 43, "Ge 4p": 25, "Ir 5d": 23, "Ge 4s": 3, "the rest": 5}, "states_at_the_fermi_level_per_eV_per_atom_of_its_element": {"Mn 3d": 0.67, "Ir 5d": 0.36, "Ge 4s": 0.027, "Ge 4p": 0.2}}, "structure": {"cell": {"a": 12.227, "b": 4.016, "c": 5.138, "beta": 98.54}, "sites": [["Mn", "2a", 0, 0, 0], ["Mn", "2c", 0, 0, 0.5], ["Ir", "4i", 0.1899, 0, 0.3132], ["Ge", "4i", 0.1909, 0, 0.8124], ["Ge", "4i", 0.4404, 0, 0.7322]], "relaxed_in": "r²SCAN", "starting_structure": "a calculated one from the Alexandria database"}, "ground_state": {"method": "r²SCAN", "program": "our DFT code", "energy_above_hull_meV_per_atom": 127, "magnetic_order": "antiferromagnetic"}, "notes_on_the_results": {"notes": ["Within 1.5 eV of the Fermi level the density of states, per eV and atom and averaged over about 0.1 eV, is highest (0.71) at +1.05 eV. Within 1.5 eV of the Fermi level it is lowest (0.31) at +0.35 eV."]}, "run_times": {"this_property": ["Our DFT code, r²SCAN single point with density of states (16 atoms, 210 k-points, 1,287-point k-mesh for the density of states, spin-polarised): 2.8 min on 16 vCPUs (AMD EPYC)."]}}